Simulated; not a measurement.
{"formula": "NbNi15Ge4", "space_group": "P4/mmm", "property": "electric field gradients and quadrupole couplings", "method": {"name": "r²SCAN", "program": "our DFT code", "known_error": "In our tests on 74 crystals, 83 quadrupole couplings of various elements lay typically 10% from the measured ones, and within 25% four times in five, though small ones can be far off."}, "notes": ["The gradients are for atoms at rest. Vzz is the tensor's principal value of largest size. A coupling is the size of eQVzz/h, for the isotope's tabulated quadrupole moment Q (Stone, IAEA, INDC(NDS)-0833, 2021). A site's number counts its element's sites in the structure's order."], "caution": "Some of these results are doubtful; see the notes after them.", "values": {"sites": {"Nb": {"Vzz_1e21_V_per_m2": 2.77, "asymmetry": 0.0, "Vzz_axis": "along c", "isotope": "93Nb", "quadrupole_coupling_size_MHz": 21.4, "highest_NQR_line_MHz": 3.57}, "Ni1": {"Vzz_1e21_V_per_m2": -4.04, "asymmetry": 0.0, "isotope": "61Ni", "quadrupole_coupling_size_MHz": 15.8, "highest_NQR_line_MHz": 7.92}, "Ni2": {"Vzz_1e21_V_per_m2": -5.18, "asymmetry": 0.09, "isotope": "61Ni", "quadrupole_coupling_size_MHz": 20.3, "highest_NQR_line_MHz": 10.2}, "Ni3": {"Vzz_1e21_V_per_m2": -4.74, "asymmetry": 0.0, "isotope": "61Ni", "quadrupole_coupling_size_MHz": 18.5, "highest_NQR_line_MHz": 9.27}, "Ni4": {"Vzz_1e21_V_per_m2": -5.36, "asymmetry": 0.0, "isotope": "61Ni", "quadrupole_coupling_size_MHz": 21.0, "highest_NQR_line_MHz": 10.5}, "Ni5": {"Vzz_1e21_V_per_m2": -4.41, "asymmetry": 0.15, "isotope": "61Ni", "quadrupole_coupling_size_MHz": 17.3, "highest_NQR_line_MHz": 8.67}, "Ni6": {"Vzz_1e21_V_per_m2": -5.11, "asymmetry": 0.06, "isotope": "61Ni", "quadrupole_coupling_size_MHz": 20.0, "highest_NQR_line_MHz": 10.0}, "Ge1": {"Vzz_1e21_V_per_m2": 0.72, "asymmetry": 0.0, "isotope": "73Ge", "quadrupole_coupling_size_MHz": 3.42, "highest_NQR_line_MHz": 0.57}, "Ge2": {"Vzz_1e21_V_per_m2": 0.05, "asymmetry": 0.0, "isotope": "73Ge", "quadrupole_coupling_size_MHz": 0.227, "highest_NQR_line_MHz": 0.038}}}, "structure": {"cell": {"a": 3.561, "c": 17.718}, "sites": [["Nb", "1a", 0, 0, 0], ["Ni", "1c", 0.5, 0.5, 0], ["Ni", "2e", 0, 0.5, 0.5], ["Ni", "2h", 0.5, 0.5, 0.2025], ["Ni", "2h", 0.5, 0.5, 0.4006], ["Ni", "4i", 0, 0.5, 0.1031], ["Ni", "4i", 0, 0.5, 0.3018], ["Ge", "2g", 0, 0, 0.2054], ["Ge", "2g", 0, 0, 0.4018]], "relaxed_in": "r²SCAN", "starting_structure": "a calculated one from the Alexandria database"}, "ground_state": {"method": "r²SCAN", "program": "our DFT code", "energy_above_hull_meV_per_atom": 4, "magnetic_order": "none"}, "notes_on_the_results": {"notes": ["By Löwdin's projections, Nb's d orbitals hold 4.43 electrons, and dxy + dx²−y² − (dxz + dyz)/2 − dz² is +0.12, with z along the axis of Vzz. These counts move charge from anions to cations, so they compare only between sites with like neighbours, and to about 0.03 electron. A positive imbalance makes Vzz more positive, but uneven p orbitals, which aren't counted, often outweigh it.", "The gradient at Ni1, Ni2, Ni3, Ni4, Ni5 and Ni6 is less sure than the known error says. In our repeats of gradients over 0.3 × 10²¹ V/m² that passed our other checks, our DFT code's and VASP's sizes differed by over a quarter at 17 of 48 sites of Ni and 12 of 44 of Ir, against 4% of all others.", "At Ni1, Ni2, Ni3, Ni4, Ni5, Ni6, Ge1 and Ge2, a coarser mesh of k-points may change the gradient by up to a quarter, or by 0.04 × 10²¹ V/m² where it is small."]}, "run_times": {"this_property": ["Our DFT code, r²SCAN single point with electric field gradients, 2 runs (20 atoms): 31 s (392 k-points) and 40 s (900 k-points) on 16 vCPUs (Intel Xeon).", "Our DFT code, r²SCAN single point (20 atoms, 1,014 k-points): 58 s on 16 vCPUs (Intel Xeon).", "Together these used 34 vCPU-minutes."]}}